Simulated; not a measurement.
{"formula": "MgHgSn2As4", "space_group": "I-4", "property": "point defect", "of": {"defect": "La on Hg's site"}, "method": {"name": "HSE06 supercell at one k-point, with the atoms held where r²SCAN+rVV10 left them after a search in PBEsol, and corrected for its size", "program": "VASP 6.6.1, with our DFT code for the band gap and the permittivities, and pydefect 0.10.1 for the correction"}, "notes": ["A shallow level's depth isn't the hybrid's own, since the model takes its mass and permittivity from the study in r²SCAN.", "The remaining notes are on the crystal's structure and ground state.", "The ground state's two gaps alone don't show whether spin–orbit coupling has inverted the bands."], "caution": "Some of these results are doubtful; see the notes after them.", "structure": {"cell": {"a": 6.095, "c": 11.921}, "sites": [["Mg", "2a", 0, 0, 0], ["Hg", "2c", 0, 0.5, 0.25], ["Sn", "2b", 0, 0, 0.5], ["Sn", "2d", 0, 0.5, 0.75], ["As", "8g", 0.2467, 0.2518, 0.8766]], "relaxed_in": "r²SCAN+rVV10", "starting_structure": "a calculated one from the Open Quantum Materials Database"}, "values": {"host_band_gap_eV": 0.46, "stable_charges": [1, 0], "further_charges_may_be_stable": true, "transition_levels": [{"charges": "+1/0", "above_valence_band_eV": 0.46, "below_conduction_band_eV": 0.0, "kind": "shallow donor"}]}, "ground_state": {"method": "r²SCAN+rVV10", "program": "our DFT code", "energy_above_hull_meV_per_atom": 13, "magnetic_order": "none"}, "notes_on_the_results": {"notes": ["Charges from +1 to −1 were calculated, in a supercell of 48 atoms whose images lie 11.3 Å apart. There, at one mean-value k-point, away from Γ, VASP relaxed 13 defect structures with PBEsol, and then, with r²SCAN+rVV10, the best at each charge that the defect held. A relaxation stops, often at its first step in the second functional, once it is predicted to gain under 4 meV more in the first or 8 meV in the second, and that gain is counted. One that runs out of steps may have up to 50 meV left. The size correction (after Kumagai and Oba) uses a static permittivity of 15.8 to 17.1 by axis, from our DFT code's perturbation theory with r²SCAN. That functional gives this crystal a direct gap of only 0.19 eV, so the permittivity is a rough one, from a coarse k-mesh that avoids the points of high symmetry.", "VASP then ran HSE06 on two of the defect's structures and on the perfect cell, with the atoms held. Those are the states that were stable in r²SCAN or might become so, with any other spin that lay lowest in PBEsol but that neither of the two could hold, and the hybrid hasn't tested any other charge. The valence-band top is the perfect cell's highest level, moved by r²SCAN's step from its k-point to the true top, and the gap of 0.5 eV is HSE06's by our DFT code. These values leave out spin–orbit coupling, which narrows the ground state's gap by 0.09 eV.", "As the Fermi level rises through the gap, the defect's charge goes from +1 to 0. (+1/0) is shallow: no deeper state of its electron was found, and a hydrogen-like model with a calculated band mass of 0.056 free-electron masses binds it by under 0.01 eV. No negative state was found to be stable in the gap.", "Counting from the valence-band top, the study from r²SCAN+rVV10's energies, in the same gap, has (+1/0) shallow, under 0.01 eV from the conduction-band bottom by a hydrogen-like model.", "At a charge of +1, it has 4 As at 2.88 to 2.91 Å, where Hg had 4 As at 2.65 Å.", "Where La has a partly filled d or f shell, its levels are less sure, since its structures and spins come from semilocal functionals, and a hybrid too can misplace such a shell. At a charge of −1 the extra electrons spread widely from each of the search's usual starting structures that settled in PBEsol, whose conduction band lies too low. So four distorted starting structures were relaxed again at a k-point where that band lies 0.36 eV higher. The lowest structure that kept those electrons localised gave no such state back at the usual k-point, with its atoms held. A DX centre isn't ruled out.", "With so narrow a gap in r²SCAN the bands are far from parabolic, so the band mass is rough, and so is a shallow level's depth. Only the nearest neighbours are listed, so longer bonds may be left out.", "The remaining notes are on the crystal's structure and ground state.", "In r²SCAN+rVV10, a gap as narrow as this crystal's is often half the real one, or less."], "on_the_method": {"known_error": "Twenty donors' levels were 0.13 eV from measured ones on average, but the eight deeper than 0.1 eV were 0.3 off and the worst 1.2."}}, "run_times": {"this_property": ["Our DFT code, r²SCAN single point, 2 runs (8 atoms): 10 s (4×4×4 k-mesh) and 21 s (200 k-points) on 4 vCPUs (Intel Xeon Platinum 8259CL).", "Our DFT code, r²SCAN single point with band energies, 3 runs (8 atoms, 5×5×5 k-mesh): from 15 s (bands at 3 k-points) to 30 s (bands at 97 k-points) on 4 vCPUs (Intel Xeon), summing to 62 s.", "Our DFT code, HSE06 single point (8 atoms, 75 k-points): 71 s on 16 vCPUs (AMD EPYC).", "Our DFT code, HSE06 single point with band energies (8 atoms, 75 k-points, bands at 3 k-points): 2.0 min on 16 vCPUs (AMD EPYC).", "Our DFT code, r²SCAN single point with band energies (8 atoms, 75 k-points, bands at 4 k-points): 12 s on 4 vCPUs (AMD EPYC).", "Our DFT code, r²SCAN DFPT permittivity and Born charges with their ground state (8 atoms, 4×4×4 k-mesh): 3.4 min on 16 vCPUs (AMD EPYC).", "Our DFT code, r²SCAN DFPT Γ-point phonons with their ground state (8 atoms, 4×4×4 k-mesh): 11 min on 16 vCPUs (AMD EPYC).", "pydefect, finite-size charge corrections, 17 runs: 2 to 3 s each on 4 vCPUs, summing to 39 s.", "Its runs, timed or not, include those on the perfect crystal, and the semilocal search for the defect's structures."]}}